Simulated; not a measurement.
{"formula": "Ni4Ge3As9", "space_group": "Cm", "property": "electric field gradients and quadrupole couplings", "method": {"name": "r²SCAN", "program": "our DFT code", "known_error": "In our tests on 74 crystals, 83 quadrupole couplings of various elements lay typically 10% from the measured ones, and within 25% four times in five, though small ones can be far off."}, "notes": ["The gradients are for atoms at rest. Vzz is the tensor's principal value of largest size. A coupling is the size of eQVzz/h, for the isotope's tabulated quadrupole moment Q (Stone, IAEA, INDC(NDS)-0833, 2021). A site's number counts its element's sites in the structure's order."], "caution": "Some of these results are doubtful; see the notes after them.", "structure": {"cell": {"a": 11.671, "b": 8.349, "c": 8.241, "beta": 134.84}, "sites": [["Ni", "4b", 0, 0.2476, 0], ["Ni", "4b", 0.0026, 0.2505, 0.4992], ["Ge", "2a", 0.5935, 0, 0.694], ["Ge", "2a", 0.5956, 0, 0.9971], ["Ge", "2a", 0.9049, 0, 0.3052], ["As", "2a", 0.9033, 0, 0.0051], ["As", "4b", 0.1025, 0.3458, 0.3506], ["As", "4b", 0.2502, 0.1505, 0.8398], ["As", "4b", 0.2521, 0.1519, 0.1564], ["As", "4b", 0.4036, 0.3437, 0.6499]], "relaxed_in": "r²SCAN", "starting_structure": "a calculated one from the Materials Project"}, "values": {"sites": {"Ni1": {"Vzz_1e21_V_per_m2": -2.88, "asymmetry": 0.71, "isotope": "61Ni", "quadrupole_coupling_size_MHz": 11.3, "highest_NQR_line_MHz": 6.11}, "Ni2": {"Vzz_1e21_V_per_m2": -4.1, "asymmetry": 0.45, "isotope": "61Ni", "quadrupole_coupling_size_MHz": 16.1, "highest_NQR_line_MHz": 8.3}, "Ge1": {"Vzz_1e21_V_per_m2": 6.81, "asymmetry": 0.35, "isotope": "73Ge", "quadrupole_coupling_size_MHz": 32.3, "highest_NQR_line_MHz": 5.32}, "Ge2": {"Vzz_1e21_V_per_m2": -0.68, "asymmetry": 0.77, "isotope": "73Ge", "quadrupole_coupling_size_MHz": 3.23, "highest_NQR_line_MHz": 0.512}, "Ge3": {"Vzz_1e21_V_per_m2": 4.43, "asymmetry": 0.39, "isotope": "73Ge", "quadrupole_coupling_size_MHz": 21.0, "highest_NQR_line_MHz": 3.46}, "As1": {"Vzz_1e21_V_per_m2": -1.5, "asymmetry": 0.6, "Vzz_axis": "along b", "isotope": "75As", "quadrupole_coupling_size_MHz": 11.3, "highest_NQR_line_MHz": 5.96}, "As2": {"Vzz_1e21_V_per_m2": -9.62, "asymmetry": 0.82, "Vzz_axis": "along c", "isotope": "75As", "quadrupole_coupling_size_MHz": 72.3, "highest_NQR_line_MHz": 40.0}, "As3": {"Vzz_1e21_V_per_m2": -9.33, "asymmetry": 0.79, "Vzz_axis": "at 27° to its shortest bond (to Ni)", "isotope": "75As", "quadrupole_coupling_size_MHz": 70.1, "highest_NQR_line_MHz": 38.5}, "As4": {"Vzz_1e21_V_per_m2": -9.57, "asymmetry": 0.63, "Vzz_axis": "at 28° to its shortest bond (to Ni)", "isotope": "75As", "quadrupole_coupling_size_MHz": 72.0, "highest_NQR_line_MHz": 38.3}, "As5": {"Vzz_1e21_V_per_m2": -10.3, "asymmetry": 0.73, "Vzz_axis": "along c", "isotope": "75As", "quadrupole_coupling_size_MHz": 77.5, "highest_NQR_line_MHz": 42.0}}}, "ground_state": {"method": "r²SCAN", "program": "our DFT code", "energy_above_hull_meV_per_atom": 53, "magnetic_order": "none"}, "notes_on_the_results": {"notes": ["At As1, a coarser mesh of k-points changes the gradient by 6%.", "By Löwdin's projections, As2's p orbital along the axis of Vzz holds 1.23 electrons, and the two across it 1.06 each on average; As4's p orbital along the axis of Vzz holds 1.23 electrons, and the two across it 1.06 each on average; As5's p orbital along the axis of Vzz holds 1.23 electrons, and the two across it 1.05 each on average. These counts move charge from anions to cations, so they compare only between sites with like neighbours, and to about 0.03 electron. In our tests an imbalance of under 0.2 electron followed the gradient poorly.", "The gradient at Ni1 and Ni2 is less sure than the known error says. In our repeats of gradients over 0.3 × 10²¹ V/m² that passed our other checks, our DFT code's and VASP's sizes differed by over a quarter at 17 of 48 sites of Ni and 12 of 44 of Ir, against 4% of all others.", "At Ni1, Ni2, Ge1, Ge2 and Ge3, a coarser mesh of k-points may change the gradient by up to a quarter, or by 0.04 × 10²¹ V/m² where it is small.", "Where the asymmetry is near 1, Vzz's sign and axis say little."]}, "run_times": {"this_property": ["Our DFT code, r²SCAN single point with electric field gradients, 2 runs (16 atoms): 46 s (288 k-points) and 47 s (9×9×9 k-mesh) on 16 vCPUs.", "Our DFT code, r²SCAN single point (16 atoms, 288 k-points): 60 s on 16 vCPUs (Intel Xeon).", "Together these used 41 vCPU-minutes."]}}